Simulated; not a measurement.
{"formula": "ZnAmCl4", "space_group": "I4_1/a", "property": "refractive index and optical absorption", "method": {"name": "r²SCAN+rVV10 by independent particles, moved to HSE06's gap, without excitons, local fields, phonons or spin–orbit coupling", "program": "dft", "known_error": "In our test on PbTe, whose gap spin–orbit coupling nearly closes, this method falsely made it a solar cell of 28% efficiency."}, "notes": ["The onsets share the error of HSE06's gap. We have no test on such magnets, and in our tests on four magnetic dioxides of actinides HSE06 missed the measured gap by 0.3 eV on average.", "The remaining notes are on the crystal's structure and ground state.", "Nearly all the compounds of Am from which the hull is built are copies of like elements' compounds, so a missing competing phase is likelier than usual.", "In our tests against measurement, r²SCAN bound trivalent americium too weakly, by about 0.8 eV for each Am atom, and tetravalent by 0.4. So it can make americium divalent where it really isn't.", "r²SCAN puts the filled 5f levels of americium too high and the empty ones too low, so the real gap may be much wider than r²SCAN's, as it was by 1.5 to 2 eV in our tests of three dioxides.", "With spin–orbit coupling a gap in r²SCAN+rVV10 is usually too narrow, so it needn't be nearer the real one than the gap without.", "r²SCAN+rVV10 can choose the wrong magnetic order, or give one to a crystal that really has none."], "caution": "Some of these results are doubtful; see the notes after them.", "structure": {"origin_choice": 2, "cell": {"a": 6.443, "c": 14.106}, "sites": [["Zn", "4a", 0, 0.25, 0.125], ["Am", "4b", 0, 0.25, 0.625], ["Cl", "16f", 0.1593, 0.0095, 0.7924]], "relaxed_in": "r²SCAN+rVV10", "starting_structure": "a guess, made by putting other elements into another crystal's structure, with its cell estimated from like compounds, by learned potentials and a fit to DFT's volumes"}, "values": {"refractive_index_at_long_wavelengths": 1.93, "electronic_permittivity": 3.72, "refractive_index_at_589_nm": 2.02, "refractive_index_at_589_nm_by_polarisation": {"across c": 2.03, "along c": 2.0}, "birefringence_at_long_wavelengths": 0.022, "birefringence_at_589_nm": 0.034, "abbe_number": null, "onset_of_direct_absorption_at_1_per_μm_eV": 2.73, "onset_above_band_gap_eV": 0.27, "onset_of_direct_absorption_at_10_per_μm_eV": 2.93, "direct_absorption_at_589_nm_per_μm": 0, "efficiency_of_an_ideal_solar_cell_0.5_μm_thick_by_direct_absorption_percent": 8.4}, "ground_state": {"method": "r²SCAN+rVV10", "program": "dft", "energy_above_hull_meV_per_atom": 22, "magnetic_order": "antiferromagnetic", "kind_of_order_is_decided_in_this_method": false}, "notes_on_the_results": {"notes": ["Spin–orbit coupling takes much of r²SCAN+rVV10's gap, so this spectrum, which lacks it, may be far from the real one.", "Every transition is moved up by 1.28 eV, which makes the least direct gap 2.53 eV, as in HSE06. The band gap in HSE06 is 2.46 eV, and without phonons nothing is absorbed between the two.", "The transition across r²SCAN+rVV10's least direct gap, at Γ, is weak: its Kane energy 2|p|²/m is 0.09 eV, as a mean over polarisations (0.12 across c and 0.01 along c). That is summed over the 6 transitions within about 0.03 eV of the lowest. No transition at that point up to 3.0 eV higher has a mean Kane energy of 1 eV.", "The polarisations' onsets lie close together: their spread, from where one reaches 1 per μm to where all do, is 0.06 eV.", "Up to 10 eV, the mean ε₂, smoothed by 0.1 eV, has peaks of 1.8 at 3.1 eV, 1.1 at 3.6 eV, 1.3 at 4.4 eV and 1.0 at 5.4 eV.", "The mean index rises by 0.1315 from 656 to 486 nm, for an Abbe number of 7.7, which doesn't count, since the crystal absorbs at or near those wavelengths.", "Sunlight (AM1.5G) offers 6.8 mA/cm² above the band gap of 2.46 eV, of which a film 500 nm thick on a mirror, with no reflection at its front, absorbs 4.2 by direct transitions. With only the radiative loss of a perfect absorber with that gap, a film's efficiency would be 8.4%. That is as uncertain as the absorption near the edge.", "The shift exceeds the gap that it corrects, so the strength of the absorption near the edge is uncertain. Where that absorption is strong, the index is uncertain too, even at long wavelengths. In a magnet one shift for all transitions is crude, and those within an ion's own shell, which colour many such crystals, are missing. If p, d or f levels of Am form a band edge, spin–orbit coupling mixes them, which can brighten a weak or forbidden transition, though not one that parity forbids. r²SCAN+rVV10 misplaces the f levels of Am, so the transitions from or to them are unreliable.", "Spin–orbit coupling, which is left out, narrows the band gap by an estimated 0.62 eV, and may move the onsets by as much. The absorption at 589 nm could then be much stronger. A solar cell's efficiency could be far from this one.", "The remaining notes are on the crystal's structure and ground state.", "The magnetic order is undecided, since the lowest states are too close to rank with confidence.", "The gap depends on the order: in r²SCAN+rVV10 and on the same k-points, another state, with a net moment of 7.0 μB per formula unit, has a gap that is 0.15 eV narrower."]}, "run_times": {"this_property": ["HSE06 single point with band energies (12 atoms, 32 k-points, bands at 3 k-points, spin-polarised): 3.0 min on 16 vCPUs (Intel Xeon).", "r²SCAN+rVV10 single point with independent-particle optics, 2 runs (12 atoms, 128 k-points, spin-polarised): 65 s (1 k-point for the optics, 43 empty bands) and 7.3 min (78 empty bands, k·p interpolation between the k-points) on 16 vCPUs (Intel Xeon).", "Together these used 3.0 vCPU-hours."]}}